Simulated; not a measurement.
{"material": "amorphous SiO₂/largely crystalline HfO₂ with an oxide layer of 50% Ba and 50% P", "family": "dipole layers between amorphous silica and largely crystalline hafnia", "design": {"dopant": "P", "codopant": "Ba", "share": 50}, "added_cations_1e14_per_cm2": {"Ba": 3.63, "P": 3.63}, "method": "Learned potentials made this structure. NEP89 quenched the two films, and PET-MAD relaxed them, and then, with every mass set to 25 u, melted the middle of the stack at 5000 K, held it at 3200 K for 4.5 ps, cooled it to 1400 K in 9 ps and then to 100 K, and relaxed it. r²SCAN at 500 eV (PAW, Γ point, dipole correction) then relaxed it for up to 12 steps, towards 0.12 eV/Å. Atoms tagged 0 stayed where the potentials put them, and those tagged 2 moved as one body. The undoped stacks' and crystalline oxides' values were calculated beforehand in the DFT code, with the same PAW files. A threshold shift is the vacuum step of a blank, which is the same stack with a layer of HfO₂, less this stack's. In trials with P alone, no chain of bonds joined the silica to the hafnia in 3 of 16 cells. The shift of such a cell is that of two separate faces with the oxide between them, and not of a bonded gate stack.", "check_against_measurements": "This method missed its check: for six elements, differences between mean shifts were 0.32 V off, where 0.25 was allowed and predicting no change gives 0.44. That supports a large change's direction, and not its size. The other quantities are unchecked. No measured shift was compared for Ba. No measured shift was compared for P.", "limits": "There is no silicon channel, gate metal or fixed charge, and the layer was put at the interface by hand. The potentials have no explicit long-range electrostatics. PET-MAD's energies favour large dipoles more than r²SCAN's do, so it probably exaggerates differences between layers. The slab's free faces can set its gap. The melt's height is fixed by an assumed volume for each oxide, which the added thickness mostly repeats.", "note": "This is one small glass. Its step scatters from glass to glass by 0.6 to 1.2 V, depending on the layer, so only the mean of many is a prediction. A state's shares are as the DFT code divides it among the atoms, and another division would give other shares.", "zero_of_the_shifts": "The blank only adds HfO₂ to HfO₂, which should shift nothing, yet its vacuum step lies 0.26 ± 0.05 V from that of the stack with no layer, for an unknown cause. So the zero of these shifts is unsure by about that much, and those from the blank were mostly more negative than the measured ones.", "threshold_shift_of_all_cells_V": {"mean": -0.84, "standard_error": 0.082, "cells": 128, "mean_from_the_stack_with_no_layer": -0.575}, "r2SCAN": {"vacuum_step_hafnia_less_silica_eV": 0.155, "slab_gap_eV": 3.966, "highest_filled_state_shares": {"Si": 0.0, "O": 0.96, "Hf": 0.01, "Ba": 0.01, "P": 0.02}, "lowest_empty_state_shares": {"Si": 0.21, "O": 0.71, "Hf": 0.0, "Ba": 0.07, "P": 0.0}, "threshold_shift_V": -1.682, "largest_force_left_eV_per_angstrom": 0.496, "dopants": {"Ba": {"effective_coordination_number": 5.18, "oxygen_bond_angstrom": 2.685, "share_of_its_oxygens_on_Si": 0.25, "share_of_its_oxygens_on_Hf": 0.55}, "P": {"effective_coordination_number": 3.85, "oxygen_bond_angstrom": 1.538, "share_of_its_oxygens_on_Si": 0.2, "share_of_its_oxygens_on_Hf": 0.4}}, "Si_O_Si_bridges": 45, "oxygens_on_one_Si": 6, "O_O_bonds": 0}, "structure_from_the_learned_potentials": {"cell_angstrom": [10.5, 10.5, 30.0], "elements": "Si Si O O Si O Si O Si Si O O O O O O Si O O Si O O Si O O O O O Si O O O O Si O O Si Si O O Si O Si Si O O Si Si O O O O O O Si O O O O O O O Si O O Si O Si Si O O Si O O O Hf Hf O Hf Hf O Hf Hf O O O O O O Hf O O O O O O O O O Hf Hf O O O Hf Hf O O O Hf O O O O Hf O Hf O O Hf Hf O Hf Hf Hf Hf O O O O O Hf O Hf O O O O O Hf O O O Hf O O O O O Ba O O Ba O P Ba P O O O O O P Ba O P", "tags": "1010111100011110001000011011000000011001111000111010100111000110000100011122122211121221221112212221211211121222212111221211212111222211212111221111111111111111111111", "positions_angstrom": [[1.506, 3.816, 13.848], [3.743, 7.962, 6.136], [8.913, 6.764, 14.947], [6.683, 7.696, 8.031], [9.182, 9.594, 12.14], [1.206, 7.728, 9.553], [6.042, 9.709, 11.953], [2.714, 5.635, 9.195], [7.82, 4.75, 7.189], [2.595, 2.684, 7.466], [5.491, 1.182, 6.303], [2.417, 0.98, 12.407], [4.981, 5.559, 12.531], [5.019, 0.227, 12.723], [5.918, 9.87, 10.347], [7.615, 5.301, 8.708], [2.109, 6.927, 8.446], [10.08, 1.79, 8.302], [6.28, 6.648, 10.493], [6.416, 6.373, 8.916], [4.412, 10.348, 8.265], [3.906, 3.559, 7.785], [4.159, 0.345, 6.728], [0.836, 10.188, 9.055], [5.48, 8.234, 12.376], [9.396, 4.462, 7.026], [4.503, 2.774, 12.595], [4.192, 1.274, 10.472], [6.806, 7.455, 6.42], [1.114, 6.364, 7.314], [6.284, 1.548, 8.799], [2.072, 2.208, 8.902], [2.573, 7.153, 5.284], [4.028, 4.717, 8.906], [5.128, 5.672, 8.253], [0.538, 2.758, 13.049], [10.489, 8.812, 9.304], [6.64, 1.864, 7.234], [7.368, 5.939, 6.164], [2.613, 4.441, 12.686], [1.262, 1.903, 16.112], [7.358, 6.665, 12.992], [0.813, 1.383, 12.28], [9.496, 8.738, 6.492], [3.752, 9.564, 5.836], [1.523, 3.654, 6.792], [3.985, 1.319, 12.077], [0.77, 1.307, 9.257], [4.314, 4.187, 10.422], [0.493, 5.216, 5.096], [9.735, 6.097, 12.53], [6.892, 3.44, 6.957], [0.887, 5.109, 14.482], [9.544, 8.254, 8.053], [1.056, 6.641, 5.722], [9.594, 9.021, 10.656], [10.304, 0.15, 12.661], [0.412, 1.675, 10.755], [3.296, 7.754, 7.701], [2.926, 1.389, 6.575], [8.011, 1.134, 6.836], [10.176, 2.336, 16.483], [4.109, 4.249, 12.04], [10.473, 7.84, 5.539], [5.292, 7.533, 5.804], [9.605, 1.288, 6.808], [10.063, 10.273, 6.426], [5.22, 0.529, 9.47], [0.107, 3.94, 6.088], [7.954, 8.522, 5.949], [10.096, 2.412, 5.7], [6.03, 6.728, 12.08], [3.124, 0.41, 19.199], [8.381, 0.336, 19.087], [1.999, 4.002, 23.087], [8.718, 0.5, 24.468], [7.196, 2.275, 19.294], [4.717, 7.506, 22.893], [3.472, 0.503, 24.478], [6.132, 2.252, 23.368], [4.326, 7.449, 16.88], [1.884, 9.228, 19.632], [1.904, 2.271, 19.462], [9.969, 4.005, 22.882], [0.59, 0.413, 19.209], [9.968, 0.503, 22.886], [4.768, 2.256, 24.844], [3.343, 9.291, 21.112], [4.717, 0.506, 22.89], [0.885, 5.753, 23.368], [3.345, 2.216, 20.958], [8.582, 9.276, 21.03], [0.605, 2.253, 21.161], [9.966, 7.504, 22.883], [1.998, 7.505, 23.088], [3.352, 5.691, 21.109], [10.016, 2.255, 24.842], [7.576, 9.254, 24.892], [7.575, 5.748, 24.897], [7.142, 9.334, 19.555], [6.132, 9.253, 23.37], [2.128, 2.175, 17.444], [7.713, 2.231, 17.298], [2.325, 2.253, 24.904], [9.658, 7.513, 20.756], [9.741, 0.493, 20.711], [3.072, 4.028, 19.275], [2.326, 9.253, 24.903], [0.606, 9.256, 21.247], [3.47, 7.503, 24.48], [7.247, 0.502, 23.077], [4.718, 4.01, 22.893], [1.997, 0.503, 23.09], [8.127, 7.53, 19.239], [0.885, 2.252, 23.372], [5.887, 2.218, 21.202], [7.132, 5.67, 19.537], [5.882, 5.809, 21.176], [10.017, 9.249, 24.843], [8.721, 7.499, 24.469], [9.744, 4.016, 20.704], [7.574, 2.25, 24.891], [4.512, 0.532, 20.759], [4.356, 7.481, 20.892], [0.884, 9.252, 23.371], [1.919, 5.712, 19.575], [7.248, 4.003, 23.078], [5.83, 0.575, 19.16], [8.598, 2.255, 20.766], [0.431, 7.576, 19.226], [7.244, 7.501, 23.084], [3.47, 4.003, 24.479], [10.016, 5.75, 24.84], [8.72, 4.0, 24.467], [0.625, 5.752, 21.197], [0.573, 4.046, 19.181], [4.767, 5.754, 24.854], [8.388, 4.157, 19.077], [2.324, 5.753, 24.899], [4.495, 3.944, 20.761], [5.879, 9.243, 21.168], [8.595, 5.74, 20.997], [4.769, 9.255, 24.849], [6.13, 5.75, 23.376], [2.254, 8.81, 17.452], [2.952, 7.475, 19.48], [8.476, 0.785, 15.408], [5.887, 3.942, 19.278], [8.353, 3.408, 15.184], [1.596, 7.028, 13.003], [6.516, 6.219, 17.402], [1.34, 0.379, 15.683], [9.896, 9.592, 16.669], [6.375, 8.834, 17.342], [2.668, 7.488, 16.76], [9.847, 5.079, 16.636], [5.719, 7.482, 17.609], [5.523, 7.518, 19.171], [2.087, 6.225, 17.38], [2.461, 7.639, 15.281], [2.089, 2.853, 15.024], [7.616, 10.014, 12.236], [8.565, 2.172, 15.992], [4.009, 0.306, 16.816], [9.302, 8.404, 13.242], [8.851, 6.857, 13.454]]}, "structure_after_r2SCAN": {"cell_angstrom": [10.5, 10.5, 30.0], "elements": "Si Si O O Si O Si O Si Si O O O O O O Si O O Si O O Si O O O O O Si O O O O Si O O Si Si O O Si O Si Si O O Si Si O O O O O O Si O O O O O O O Si O O Si O Si Si O O Si O O O Hf Hf O Hf Hf O Hf Hf O O O O O O Hf O O O O O O O O O Hf Hf O O O Hf Hf O O O Hf O O O O Hf O Hf O O Hf Hf O Hf Hf Hf Hf O O O O O Hf O Hf O O O O O Hf O O O Hf O O O O O Ba O O Ba O P Ba P O O O O O P Ba O P", "tags": "1010111100011110001000011011000000011001111000111010100111000110000100011122122211121221221112212221211211121222212111221211212111222211212111221111111111111111111111", "positions_angstrom": [[1.82, 3.699, 13.863], [3.743, 7.962, 6.136], [9.251, 6.545, 14.672], [6.683, 7.696, 8.031], [9.266, 9.634, 12.125], [1.229, 7.752, 9.525], [6.253, 9.704, 11.938], [2.716, 5.63, 9.191], [7.82, 4.75, 7.189], [2.595, 2.684, 7.466], [5.491, 1.182, 6.303], [2.568, 0.909, 12.381], [5.198, 5.509, 12.513], [5.142, 0.129, 12.701], [5.973, 9.798, 10.333], [7.615, 5.301, 8.708], [2.109, 6.927, 8.446], [10.08, 1.79, 8.302], [6.272, 6.685, 10.464], [6.416, 6.373, 8.916], [4.412, 10.348, 8.265], [3.906, 3.559, 7.785], [4.159, 0.345, 6.728], [0.865, 10.191, 8.977], [5.986, 8.185, 12.48], [9.396, 4.462, 7.026], [4.726, 2.709, 12.546], [4.269, 1.227, 10.475], [6.806, 7.455, 6.42], [1.114, 6.364, 7.314], [6.284, 1.548, 8.799], [2.072, 2.208, 8.902], [2.573, 7.153, 5.284], [4.028, 4.717, 8.906], [5.128, 5.672, 8.253], [0.796, 2.688, 13.08], [10.516, 8.826, 9.288], [6.64, 1.864, 7.234], [7.368, 5.939, 6.164], [2.837, 4.373, 12.665], [2.123, 1.687, 16.086], [7.75, 6.261, 12.669], [0.967, 1.307, 12.301], [9.496, 8.738, 6.492], [3.752, 9.564, 5.836], [1.523, 3.654, 6.792], [4.131, 1.258, 12.084], [0.778, 1.294, 9.262], [4.406, 4.186, 10.395], [0.493, 5.216, 5.096], [10.226, 6.395, 12.292], [6.892, 3.44, 6.957], [1.193, 4.975, 14.533], [9.544, 8.254, 8.053], [1.056, 6.641, 5.722], [9.641, 9.09, 10.623], [10.486, 0.049, 12.701], [0.479, 1.593, 10.786], [3.296, 7.754, 7.701], [2.926, 1.389, 6.575], [8.011, 1.134, 6.836], [11.011, 1.978, 16.506], [4.319, 4.195, 12.02], [10.473, 7.84, 5.539], [5.292, 7.533, 5.804], [9.605, 1.288, 6.808], [10.063, 10.273, 6.426], [5.269, 0.476, 9.471], [0.107, 3.94, 6.088], [7.954, 8.522, 5.949], [10.096, 2.412, 5.7], [6.31, 6.637, 12.067], [4.197, 0.257, 19.182], [9.464, 0.209, 19.104], [3.113, 3.818, 23.081], [9.833, 0.316, 24.463], [8.267, 2.108, 19.36], [5.831, 7.322, 22.888], [4.586, 0.319, 24.472], [7.247, 2.068, 23.362], [5.402, 7.03, 16.77], [2.971, 9.072, 19.659], [2.965, 2.085, 19.428], [11.084, 3.821, 22.877], [1.657, 0.241, 19.194], [11.082, 0.319, 22.881], [5.882, 2.072, 24.839], [4.442, 9.126, 21.113], [5.832, 0.322, 22.885], [2.0, 5.569, 23.363], [4.422, 2.033, 20.95], [9.662, 9.132, 21.029], [1.709, 2.057, 21.155], [11.081, 7.32, 22.878], [3.112, 7.32, 23.082], [4.43, 5.447, 21.083], [11.13, 2.071, 24.837], [8.69, 9.07, 24.886], [8.69, 5.564, 24.892], [8.218, 9.211, 19.542], [7.247, 9.069, 23.365], [3.064, 1.997, 17.366], [8.613, 2.066, 17.303], [3.439, 2.069, 24.898], [10.732, 7.38, 20.74], [10.839, 0.34, 20.734], [4.19, 3.803, 19.215], [3.44, 9.069, 24.897], [1.705, 9.098, 21.266], [4.584, 7.319, 24.474], [8.362, 0.318, 23.071], [5.832, 3.826, 22.887], [3.112, 0.319, 23.084], [9.112, 7.369, 19.279], [1.999, 2.068, 23.366], [6.985, 2.031, 21.191], [8.194, 5.5, 19.614], [6.966, 5.605, 21.226], [11.131, 9.065, 24.837], [9.836, 7.315, 24.464], [10.834, 3.85, 20.711], [8.689, 2.066, 24.886], [5.579, 0.354, 20.757], [5.398, 7.266, 20.903], [1.998, 9.068, 23.366], [3.028, 5.435, 19.526], [8.362, 3.819, 23.072], [6.897, 0.415, 19.16], [9.692, 2.095, 20.81], [1.367, 7.678, 19.13], [8.359, 7.316, 23.079], [4.584, 3.818, 24.473], [11.131, 5.566, 24.834], [9.835, 3.816, 24.462], [1.705, 5.631, 21.122], [1.663, 3.815, 19.207], [5.882, 5.569, 24.849], [9.456, 3.968, 19.095], [3.439, 5.569, 24.893], [5.58, 3.742, 20.761], [6.95, 9.003, 21.098], [9.681, 5.574, 21.009], [5.884, 9.071, 24.843], [7.245, 5.566, 23.37], [3.512, 8.619, 17.454], [3.906, 7.279, 19.579], [9.337, 0.16, 15.786], [6.968, 3.774, 19.285], [9.143, 2.621, 14.949], [2.065, 6.921, 13.233], [7.694, 6.037, 17.289], [2.314, 0.176, 15.638], [11.14, 9.312, 17.029], [7.216, 8.608, 17.511], [3.761, 7.253, 16.77], [9.844, 4.705, 16.378], [6.731, 7.16, 17.61], [6.439, 6.936, 19.12], [3.128, 6.045, 17.439], [3.413, 7.373, 15.314], [2.619, 2.748, 14.906], [7.766, 10.27, 12.123], [9.445, 1.638, 16.052], [5.128, 0.213, 16.849], [9.045, 8.387, 13.11], [9.144, 6.812, 13.217]]}, "run_times": ["melt and quench of 2 cells with the learned potential PET-MAD, 64 runs (166 atoms): 2,567 to 7,205 s each on 4 vCPUs (AMD EPYC, Intel Xeon).", "r²SCAN relaxation, 128 runs (166 atoms): 124 to 1,775 s each on 16 vCPUs (AMD EPYC, Intel Xeon).", "HSE06 single point, 4 runs (166 atoms): 391 to 830 s each on 16 vCPUs (AMD EPYC)."]}